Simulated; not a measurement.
{"formula": "Sr2PdZrO6", "space_group": "P2_1/c", "property": "barrier to an ion's migration", "of": {"ion": "Sr", "charge": 2, "mechanism": "vacancy", "path": "the easiest"}, "method": {"name": "r²SCAN in a supercell, on paths from nudged elastic bands in the learned potential PET-MAD", "program": "The DFT code, with UPET 0.3.1 and ASE 3.30 for the paths", "known_error": "For doubly charged ions in crystals without moments we have compared only four barriers with measurements, which plain r²SCAN missed by 0.1 to 0.3 eV, three of them too low; the highest of those barriers is about 2.7 eV."}, "notes": ["The barrier is the least energy, above the lowest form of one isolated vacancy, at which the hops that were found join into an endless path. The energy to make the vacancy, its binding to other defects, and zero-point motion are left out.", "The supercell has 80 atoms and repeats every 11.3 Å, with the crystal's lattice held. The vacancy is made by removing Sr²⁺, against a uniform background charge, so no polaron goes with it.", "The potential's own figures and the size corrections come from structures that the learned potential PET-MAD relaxed and DFT didn't. The potential was trained on r²SCAN, and has no notion of charge.", "Each energy has its own size correction, for the strain between the defect and its periodic copies, which the potential finds in a cell of 320 atoms. By a sum over point charges, the charge's interaction with its copies makes the barrier too high by about 0.8 eV divided by the static permittivity, which wasn't calculated.", "Fixed settings of the search for hops, unless a run says otherwise: BFGS relaxes the defect's forms to 0.015 eV/Å or for 150 steps, whichever comes first. Each hop is first relaxed halfway along, in up to 5 of the roomiest ways past the atoms in between. Only hops that may bear on a barrier, and a few more, get a band, by one of those ways. Another way gets one only if its middle lies below that band's top, so a lower way can be missed. A band starts with 5 to 9 images between its ends, and has springs of 1 eV/Å² and the improved tangent. FIRE moves it to 0.3 eV/Å or for 25 steps, and then, with its top image climbing and looser limits for the others, to 0.04 eV/Å or for 80 steps. A band that passes a resting place is split there. A top image that hasn't settled is then moved on its own, by BFGS. A hop is given up if its ends relax to other places, if over 0.12 eV/Å is left on its top image, or if an atom jumps over 2.2 Å between images. In a larger cell BFGS relaxes each form and saddle to 0.01 eV/Å or for 110 steps, with a saddle kept from moving along its unstable mode, or along its band if none is found. It counts as lost there if its fastest atom's distance to one of its 4 nearest neighbours changes by over 0.3 Å. Any band still running 120 minutes into the search is stopped, and so is any relaxation at 180 minutes.", "Fixed settings of the denser bands in PET-MAD: up to 12 hops that still have no saddle, and may decide the easiest path or the barrier that was asked for, get such bands from two starts, and keep the lower. Those have 7 to 35 images between their ends, whatever number the run has set, and springs of 5 eV/Å². FIRE moves them whole for up to 250 steps, and only then do their top images climb, by BFGS. They are given up 220 minutes into the search, and in this potential the search's other two limits on time are 180 minutes longer than usual.", "Fixed settings of DFT's correction of a hop: it takes up to 10 quasi-Newton steps, which start from the potential's force constants and move no atom over 0.2 Å. They end once the next is predicted to change the energy by under 0.02 eV, or 0.06 after the last that is allowed, and that change is added. A saddle whose first forces reach 0.15 eV/Å (rms) is also tested by a step off it, if any step is left.", "The remaining notes are on the crystal's structure and ground state.", "In our tests on compounds of Rh, Ir, Pd, Pt or Au with oxygen or a halogen, the gap in r²SCAN was typically 30 to 50% narrower than HSE06's, which may itself be too wide."], "caution": "Some of these results are doubtful; see the notes after them.", "structure": {"cell": {"a": 5.691, "b": 5.667, "c": 9.826, "beta": 125.28}, "sites": [["Sr", "4e", 0.2454, 0.0191, 0.7489], ["Pd", "2a", 0, 0, 0], ["Zr", "2d", 0.5, 0, 0.5], ["O", "4e", 0.1907, 0.2287, 0.4712], ["O", "4e", 0.2407, 0.7202, 0.4704], ["O", "4e", 0.3012, 0.0067, 0.2453]], "relaxed_in": "r²SCAN", "starting_structure": "a calculated one from the Alexandria database"}, "values": {"barrier_eV": 3.29, "path_crosses_the_crystal": "along [101]", "hops_calculated_in_DFT": [{"between": "two Sr sites", "length_Å": 4.0, "saddle_above_the_lowest_form_eV": 3.24}, {"between": "two Sr sites", "length_Å": 4.03, "saddle_above_the_lowest_form_eV": 3.29}, {"between": "two Sr sites", "length_Å": 4.04, "direction": "along ⟨110⟩", "saddle_above_the_lowest_form_eV": 3.33}, {"between": "two Sr sites", "length_Å": 3.99, "direction": "along ⟨110⟩", "saddle_above_the_lowest_form_eV": 3.34}], "neighbours_of_the_moving_ion": {"at_the_limiting_saddle": "4 O at 2.32 Å and 2 Pd at 2.92 Å", "nearest_other_atom_there": "Zr at 3.01 Å", "nearest_O_there_had_they_not_moved": "1.82 to 2.23 Å", "nearest_O_when_it_is_on_its_lattice_site": "8 at 2.55 to 2.85 Å"}, "size_correction_in_the_barrier_eV": -0.05, "by_the_learned_potential_alone": {"barrier_eV": 3.53, "energies_along_the_limiting_hop_without_size_correction_eV": [0.0, 0.22, 1.2, 2.73, 3.58, 2.64, 1.15, 0.21, 0.0], "limiting_hop_bows_by_Å": 0.0}}, "ground_state": {"method": "r²SCAN", "program": "dft", "energy_above_hull_meV_per_atom": 0, "magnetic_order": "none"}, "notes_on_the_results": {"notes": ["On the potential's vacancy and saddle, r²SCAN found forces of 0.16 eV/Å (rms). Relaxing them in r²SCAN moved atoms by up to 0.03 Å. That took 1 step for the vacancy and 1 step for the saddle.", "Joining hops into one network in all three directions takes 3.33 eV, by a calculation that rests partly on structures which only the potential relaxed.", "The potential's own barrier is rough, as any over 3 eV is, since a potential learns few cells that are so squeezed.", "In the supercell the potential has 3.58 eV for the saddle that limits its own easiest path, and on the same structures, with no atom moved, a second potential, PET-OMat, has 3.29 eV.", "The search follows a limited number of forms and hops, and can miss a lower path. Of 10 candidate hops, 4 were followed to a saddle. The search dropped 6 of the 10 beforehand, for lying over about 5 eV halfway or for sliding to another resting place."]}, "run_times": {"this_property": ["The learned potential PET-MAD, relaxations and nudged elastic bands for a vacancy's hops, then single points of the smaller cell in PET-OMat (79 atoms, at least 4 paths, minima and saddles relaxed again with 319 atoms): 3.9 min on 16 vCPUs (AMD EPYC).", "The learned potential PET-MAD, finite-difference Hessian to precondition DFT's steps, 5 runs (79 atoms): 82 s to 2.1 min each on 4 vCPUs (AMD EPYC), summing to 8.6 min.", "r²SCAN single point, 14 runs (79 atoms, 1 k-point, charged cell): 15 to 31 s each on 4 vCPUs (AMD EPYC), summing to 5.9 min.", "Together these used 2.0 vCPU-hours."]}}